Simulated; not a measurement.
{"formula": "NbSeS", "space_group": "R3m", "property": "effective masses", "method": {"name": "r²SCAN+rVV10 without spin–orbit coupling or phonons, as the bare bands' conductivity masses, averaged over each edge's carriers at 300 K", "program": "Our DFT code and BoltzTraP2 26.3.1", "known_error": "We have no test on magnets or on bands as narrow as its electrons' and holes', whose masses depend strongly on the functional, and whose real carriers often hop as small polarons."}, "notes": ["A carrier's mass is the harmonic mean over directions.", "The distance to the next band is the least at one k-point, among the states within 0.1 eV of the edge.", "The masses are averaged over magnetic domains.", "The moments are held in their order, which a real crystal may have lost at 300 K. Another order, even of nearly the same energy, can halve or double a heavy mass.", "The magnetic cell is 4 times as large as the crystal's primitive cell. That folds the bands, so the next band can be the same one, brought from another wavevector.", "The remaining notes are on the crystal's structure and ground state.", "r²SCAN+rVV10 can choose the wrong magnetic order, or give one to a crystal that really has none."], "caution": "Some of these results are doubtful; see the notes after them.", "structure": {"cell": {"a": 3.404, "c": 18.809}, "sites": [["Nb", "3a", 0, 0, 0], ["Se", "3a", 0, 0, 0.4247], ["S", "3a", 0, 0, 0.2534]], "relaxed_in": "r²SCAN+rVV10", "starting_structure": "a calculated one from the Open Quantum Materials Database"}, "values": {"electron_mass_mₑ": 3.5, "electron_masses_by_direction_mₑ": {"in the ab plane": 2.4, "along c": 40}, "electron_density_of_states_mass_mₑ": 7.2, "effective_density_of_conduction_states_at_300_K_per_cm3": 4.9e+20, "distance_to_the_next_conduction_band_of_its_spin_eV": 0.1, "hole_mass_mₑ": 3.1, "hole_masses_by_direction_mₑ": {"in the ab plane": 2.2, "along c": 21}, "hole_density_of_states_mass_mₑ": 7.7, "effective_density_of_valence_states_at_300_K_per_cm3": 5.3e+20, "distance_to_the_next_valence_band_of_its_spin_eV": 0.18}, "ground_state": {"method": "r²SCAN+rVV10", "program": "our DFT code", "energy_above_hull_meV_per_atom": 9, "magnetic_order": "antiferromagnetic"}, "repeats": [{"of": "a calculation of effective masses", "report": ["Carrier masses, on the structure that our DFT code relaxed, by BoltzTraP2 on VASP's bands in r²SCAN+rVV10 without spin–orbit coupling, whose gap is 0.23 eV. They are averaged over the carriers in all of a band edge's valleys at 300 K, with one relaxation time, and over magnetic domains.", "Electrons: 2.42 mₑ in the ab plane and 40.2 along c, with a harmonic mean of 3.53. Their density-of-states mass, with all bands and valleys, is 7.23 mₑ. At the edge's own wavevector, the next band of its spin lies 0.38 eV higher. Among the states within 0.1 eV of the edge, that vertical distance falls to about 0.10 eV.", "Holes: 2.19 mₑ in the ab plane and 20.0 along c, with a harmonic mean of 3.12. Their density-of-states mass, with all bands and valleys, is 7.66 mₑ. At the edge's own wavevector, the next band of its spin lies 0.36 eV lower. Among the states within 0.1 eV of the edge, that vertical distance falls to about 0.18 eV.", "The magnetic cell is 4 times as large as the crystal's primitive cell. That folds the bands, so the next band can be the same one, brought from another wavevector.", "Each run chooses its own uniform k-mesh, which here has 225 points, so part of any difference from another run may be the mesh's."], "run_times": {"this_calculation": ["BoltzTraP2, band interpolation and Boltzmann transport (12 atoms, 12 bands, 651 irreducible k-points): 44 s on 4 vCPUs (AMD EPYC)."]}}], "notes_on_the_results": {"notes": ["The gap of these bands, 0.23 eV, is well under HSE06's, 0.61, but HSE06 can overstate the gaps of such compounds, so either may be the nearer.", "The real crystal may be a metal, without these band edges.", "The remaining notes are on the crystal's structure and ground state.", "In its magnetic order, a distortion shifts atoms by up to 0.01 Å, which is averaged out in the structure that is given.", "Calculated moments can open a gap as narrow as this crystal's in one that is really a metal, as r²SCAN's do in TaSe₂, though a real gap may also be wider."]}, "run_times": {"this_property": ["Our DFT code, r²SCAN+rVV10 single point with band energies, 7 runs (12 atoms, 1,200 k-points, spin-polarised): from 64 s (bands at 2 k-points) to 2.8 min (bands at 320 k-points) on 16 vCPUs (AMD EPYC), summing to 13 min.", "BoltzTraP2, band interpolation and Boltzmann transport (12 atoms, 12 bands, 675 irreducible k-points): 31 s on 4 vCPUs (Intel Xeon).", "Together these used 3.5 vCPU-hours."]}}